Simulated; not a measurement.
{"formula": "Ra2LuIrO6", "space_group": "Fm-3m", "property": "magnetic ordering temperature, exchange couplings and magnons", "method": {"name": "r²SCAN linear response, with a classical Monte Carlo", "program": "The DFT code and UppASD 6.0.2"}, "notes": ["These values belong to the calculated collinear order, which may well not be the real one, and another order would have others.", "The spins are turned slightly, with all the electrons free to relax, and the energy is mapped on E = −Σ J e·e over pairs of unit vectors, so a positive J favours parallel spins.", "The Curie–Weiss temperature is much rougher than an ordering temperature, and can have the wrong sign where couplings compete.", "A coupling's neighbours are the number of such pairs that an atom of its first site has, on average.", "The values leave out spin–orbit coupling.", "The remaining notes are on the crystal's structure and ground state.", "Nearly all the compounds of Ra from which the hull is built are copies of like elements' compounds, so a missing competing phase is likelier than usual.", "Without a U, r²SCAN can turn an insulating oxide or halide with moments into a metal.", "The magnetic orders were compared without spin–orbit coupling, which is strong on Ir, and can change which is lowest.", "r²SCAN can give a metal moments that are too large, or that the real one lacks, and can choose the wrong order."], "caution": "Some of these results are doubtful; see the notes after them.", "values": {"curie_temperature_K": 267, "mean_field_temperature_K": 344, "curie_weiss_temperature_K": 344, "model_keeps_the_order": true, "magnon_bandwidth_meV": 121, "spin_wave_stiffness_meV_Å2": 456, "exchange_stiffness_pJ_per_m": 2.5, "mean_spins_with_what_they_induce_μB": {"Ir": 2.0}, "chief_couplings": [{"pair": "Ir–Ir", "distance_Å": 5.92, "neighbours": 12, "J_meV": 7.81}, {"pair": "Ir–Ir", "distance_Å": 8.37, "neighbours": 6, "J_meV": -0.04}, {"pair": "Ir–Ir", "distance_Å": 10.26, "neighbours": 24, "J_meV": -0.17}]}, "structure": {"cell": {"a": 8.374}, "sites": [["Ra", "8c", 0.25, 0.25, 0.25], ["Lu", "4a", 0, 0, 0], ["Ir", "4b", 0.5, 0.5, 0.5], ["O", "24e", 0.2629, 0, 0]], "relaxed_in": "r²SCAN", "starting_structure": "a guess, made by putting other elements into another crystal's structure, with its cell estimated from like compounds, by learned potentials and a fit to DFT's volumes"}, "ground_state": {"method": "r²SCAN", "program": "dft", "energy_above_hull_meV_per_atom": 0, "magnetic_order": "ferromagnetic"}, "notes_on_the_results": {"notes": ["An oxide or a halide without a gap is often a false metal, whose couplings can be far from the real crystal's.", "In this calculation it is a metal. The moment on O (0.14 μB) counts as induced, and not as a spin. Induced moments are by Hirshfeld's partitioning.", "All of one atom's couplings add up to: Ir +88.8 meV. The model fades them out between 12 and 24 Å, and each sum is of the faded ones, though the chief couplings are given whole.", "In the model this order is stable against every small turn, so no spiral, canting or other order lies lower.", "The magnons are from linear spin-wave theory without anisotropy. The higher magnons would be broadened by the electrons' spin flips.", "The response is on a k-mesh of 729 points, with a smearing of 0.1 eV.", "A metal's distant couplings converge slowly. In our test on 142 metals of up to 16 atoms, by the force theorem, a k-mesh 1.5 times as fine, with the couplings faded out by 36 Å, changed the mean-field temperature by a median 1%. It changed those stiffnesses and magnon speeds that we would give as values by a median 3%, and one in ten by over 14%, and it reversed the order's stability against small turns in 9 of the metals.", "The remaining notes are on the crystal's structure and ground state.", "The Ir ions lie on a symmetry axis and, by a rough count from the net moment, may have their d level partly filled. Uniform strains that split it led to no clearly lower state, but no run started from a Jahn–Teller distortion that alternates from ion to ion. So r²SCAN could have missed a gap that needs such a distortion, or an order of the orbitals or charges.", "By the formula's charges, its Ir has four 5d electrons, and in an octahedron spin–orbit coupling usually leaves such an ion with no moment (J = 0). So the real crystal may well have no moments on Ir, and no order of them. In our tests K₂OsBr₆ and Ba₂YIrO₆ kept their moments even with the coupling, though both are really non-magnetic (Warzanowski et al., doi:10.1103/PhysRevB.108.125120, 2023; and Hammerath et al., arXiv:1707.06027, 2017)."]}, "run_times": {"this_property": ["r²SCAN single point (10 atoms, 5×5×5 k-mesh, spin-polarised, light settings): 15 s on 4 vCPUs (Intel Xeon).", "r²SCAN single point with exchange couplings (10 atoms, 9×9×9 k-mesh, spin-polarised): 5.1 min on 4 vCPUs (Intel Xeon).", "UppASD, classical Heisenberg Monte Carlo temperature scan with the model's ground state and spin waves (1 spin and 190 couplings per cell, supercells of some thousands of spins): 2.1 min on 2 vCPUs (AMD EPYC).", "Together these used 26 vCPU-minutes."]}}